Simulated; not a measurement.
{"formula": "Pb2V5O12", "space_group": "P2/c", "property": "a calculation that gave no result", "of": {"calculation": "magnetocrystalline anisotropy", "settings": {"functional": "r2SCAN", "self-consistent": false}}, "method": {"name": "magnetocrystalline anisotropy, for the crystal as relaxed in r²SCAN+U (U = 1 eV on V)", "program": "dft"}, "notes": ["The remaining notes are on the crystal's structure and ground state.", "r²SCAN+U can choose the wrong magnetic order, or give one to a crystal that really has none.", "A U can give moments to a compound with one d electron that really has none, as it does the metal SrVO₃, and VO₂, whose ions really pair."], "structure": {"cell": {"a": 8.35, "b": 5.155, "c": 11.879, "beta": 98.62}, "sites": [["Pb", "4g", 0.2801, 0.349, 0.1782], ["V", "2e", 0, 0.8859, 0.25], ["V", "4g", 0.1514, 0.1243, 0.4738], ["V", "4g", 0.4359, 0.1116, 0.8834], ["O", "2e", 0, 0.5723, 0.25], ["O", "2f", 0.5, 0.0515, 0.25], ["O", "4g", 0.0623, 0.0179, 0.1062], ["O", "4g", 0.1691, 0.4352, 0.4866], ["O", "4g", 0.2125, 0.0088, 0.3294], ["O", "4g", 0.3636, 0.0317, 0.0304], ["O", "4g", 0.4538, 0.424, 0.8664]], "relaxed_in": "r²SCAN+U (U = 1 eV on V)", "starting_structure": "a measured one from the Crystallography Open Database"}, "ground_state": {"method": "r²SCAN+U", "program": "dft", "energy_above_hull_meV_per_atom": 1, "magnetic_order": "antiferromagnetic"}, "notes_on_the_results": {"notes": ["The anisotropy is not settled, since second variation couldn't be solved, and self-consistent runs alone aren't made for an order of so low a symmetry. The finest k-mesh has 16 points, with a smearing of 0.05 eV."]}, "run_times": {"this_calculation": ["r²SCAN single point with force-theorem magnetic anisotropy, stopped by an error (76 atoms, 16 k-points, spin-polarised): 6.0 min on 16 vCPUs (AMD EPYC).", "r²SCAN single point (76 atoms, 16 k-points, spin-polarised): 69 s on 16 vCPUs (AMD EPYC).", "pymatgen, Ewald sums of magnetic dipoles: 2 s on 4 vCPUs (AMD EPYC).", "Together these used 1.9 vCPU-hours."]}}